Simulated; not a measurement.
{"subject": "A step of wet etching: the Si–Ge bond of SiH₂(OH)–GeH₃, attacked in water by HF₂⁻ with NH₄⁺, with 3 further water molecules", "context": "The cluster is a free molecule that stands for one site of SiGe, with no lattice to hold it. The etchant is met in buffered HF. Clusters and etchants are crossed systematically, so this needn't be a workable etch, and one step's rate isn't a film's etch rate.", "cluster_smiles": "O[SiH2:1][GeH3:2]", "etchant_smiles": "[F-:3].F.[NH4+]", "numbered_atoms": "1 is the centre, 2 leaves it, and 3 or an atom like it attacks. Protons on N, O, S and halogens are free to move, so the names are of the starting forms.", "total_charge": 0, "method": {"search": "A learned potential (OrbMol-v2), with a correction for the solvent that we fitted to DFT, searched at random for the complexes, intermediates and saddles, with protons passing directly or by way of the other molecules. It kept only paths on which the named etchant breaks the named bond, though a water may bind the centre too, and which leave the cluster's other bonds whole. So an attack by another of the molecules, on another bond or on a capping group may be faster. Most of that search ran on a quicker network that we taught to copy the potential, which then refined the lowest. All structures are closed shells, so no path by way of radicals, or of the solid's own electrons and holes, was searched.", "structures_and_vibrations": "B3LYP-D4 in PySCF, in a C-PCM continuum of water with SMD's radii (but at least 2 Å for metals), then converged the lowest candidates, followed each saddle downhill to both its ends by relaxations in short steps, and gave the vibrations, by differences of its forces. Its basis is def2-SVP on H to F, and def2-TZVP on heavier atoms without the main groups' f functions, with diffuse functions on N, chalcogens and halogens. Every structure, vibration and energy here is from DFT or beyond. ", "energies": "Final energies are single points by PySCF, in the def2-TZVPD basis with density fitting, in SMD's continuum of water at 25 °C, with SMD18's radii for Br and I and at least 2 Å for each metal. Elements past Kr have def2's scalar-relativistic core potentials, and there is no other relativity, no spin–orbit coupling and no counterpoise correction. The second continuum is C-PCM, with 1.2 times the van der Waals radii (1.32 Å for H, and at least 2.4 Å for metals) and no surface tensions. The values in a vacuum are on the same structures. There most ions with two or more negative charges don't bind their last electrons, which only the basis holds in. CCSD(T) is a composite estimate of its basis limit in a vacuum, with ωB97M-V's solvation energy added: Hartree–Fock in quadruple zeta, MP2's correlation extrapolated from triple and quadruple zeta (both by PySCF), and Psi4's DLPNO-CCSD(T) less its local MP2 in triple zeta, with its normal cut-offs, but for a tight one on pairs and looser ones on triples. The bases are jun-cc-pV(n+d)Z for H, B to F and Al to Cl, cc-pwCVnZ for the d block, and aug-cc-pwCVnZ less its highest diffuse shell for the heavier p block, with core potentials from Cu on. The d block's outer cores and the heavier p block's d shells are correlated, and other cores are frozen. On 14 small reactions of ours, the local approximation was 0.014 eV (0.6% of their mean size) from canonical CCSD(T) on average, and at most 0.04 eV (3%), and bound every complex a little too weakly.", "charges_and_bond_orders": "Charges, Wiberg's bond orders (both in intrinsic atomic orbitals) and frontier levels are ωB97M-V's in SMD. Atoms are numbered by their lines in that point's own structure, and angles are in degrees.", "free_energies": "A free energy adds to each method's energy the zero-point and thermal terms of a rigid rotor and harmonic oscillator, with Grimme's free-rotor entropy for soft modes, at 1 mol/L. Each state is the lowest arrangement that was found for it, with no symmetry number or entropy of conformers, so values are for one bond. Changes of conformer and of hydrogen bonds, the moves of protons away from an intermediate's centre or within the reactants' and products' complexes, and a metal's uptake of water are all taken to be fast.", "barriers_and_rates": "The barrier is the largest rise in free energy along the path, from the separate reactants, their complex, or any intermediate that is reached before that rise's top. B3LYP-D4, with estimated thermal terms, judges which minima off the path are so reached. But where such a minimum seemed deep enough to raise the barrier, and its way in lay within about 30 kJ/mol of that top, ωB97M-V at 25 °C settles it for all methods. Every method's barrier is along the path that is lowest by ωB97M-V, which needn't be its own lowest. Rates are Eyring's, with no tunnelling or recrossing. The continuum is that of pure water at 25 °C at every temperature, which is a rough stand-in for a hot or concentrated bath, and its own entropy is counted in the energy. Bringing molecules together costs a gas's entropy here, so a barrier from the separate reactants probably grows too fast with temperature, by roughly 15 kJ/mol in 100 K, and these rates give no reliable activation energy."}, "known_errors": "These calculations missed their check against measurements, in every method. On 31 measured rates of molecules in water, ωB97M-V's barriers are 13 kJ/mol (17%) off on average, which is over a hundredfold in rate. It orders 49 of 53 clearly different pairs of molecules' rates rightly, but its differences are about as far off as the measured ones are large. Against 19 etch rates of Si, Ge and their compounds, each taken as one site's barrier, it's 27 kJ/mol (30%) off, and orders only 16 of 21 clear pairs rightly, so it doesn't predict selectivities. Its 22 activation energies are 30 kJ/mol (51%) too low on average. No molecule tested an oxidation, fluoride's attack on Si, or any bond of Si or Ge but Si–O, and nothing tested HfO₂, ZrO₂, a low-k film or any III–V compound but AlN. For bonds of Ge, ωB97M-V rightly makes SiGe slower than Si in TMAH, but with a barrier 40 kJ/mol (46%) too high. That of Ge in H₂O₂ is 57 (83%) too high, which wrongly makes it slower than Si there, though it really etches far faster. In our own tests, three new searches in place of the one, with an earlier and less thorough way of following them up, moved 102 barriers by 4 kJ/mol (6%) on average, 13 of them by over 10, and by at most 26. Converging and vibrating the structures again in a triple-zeta basis on every atom moved 21 smaller cases' barriers by 1.2 kJ/mol (1.4%) on average, and by at most 4. The forces leave out the grid's response. Adding it, on a finer grid, moved 34 structures' free energies by 0.3 kJ/mol on average (0.4% of a typical barrier), and by at most 3.", "separate_reactants": {"about": "The zero of every level is the cluster alone at 1 mol/L, and the etchant together with its waters at 1 mol/L, each in the continuum. That leaves out the coming together of HF₂⁻ and NH₄⁺ from a dilute bath, whose free energy is +11 kJ/mol by ωB97M-V at 1 mol/L, from three waters round each.", "cluster": {"centre": "Si2", "centre's_charge": 0.92, "centre's_neighbours": [{"atoms": "Si2–Ge3", "group": "GeH₃, which leaves", "length_ang": 2.392, "bond_order": 0.96, "charge": 0.18}, {"atoms": "Si2–O1", "group": "OH", "length_ang": 1.669, "bond_order": 0.75, "charge": -0.91, "hydrogen_bonds_accepted": 0, "angle_from_the_leaving_atom": 112}, {"atoms": "Si2–H5", "group": "H", "length_ang": 1.482, "bond_order": 0.93, "charge": -0.16, "angle_from_the_leaving_atom": 111}, {"atoms": "Si2–H6", "group": "H", "length_ang": 1.488, "bond_order": 0.9, "charge": -0.18, "angle_from_the_leaving_atom": 110}], "highest_filled_eV": -9.682, "lowest_empty_eV": 0.951}, "etchant_with_its_waters": {"molecules": "HF₂⁻ + NH₄⁺ + 3 H₂O", "highest_filled_eV": -11.541}}, "mechanism": "associative: the centre takes a new group, and the bond breaks afterwards", "lowest_path_found": [{"point": "the reactants' complex", "molecules": "GeSiH₆O + HF₂⁻ + NH₄⁺ + 3 H₂O", "free_energy_at_25_C_kJ_per_mol": {"ωB97M-V": 21.7, "PBE0-D3(BJ)": 14.3, "r²SCAN-D4": 17.2, "LC-ωPBE-D3(BJ)": 20.3, "ωB97M-V in C-PCM": 24.9}, "energy_without_thermal_terms_by_ωB97M-V_kJ_per_mol": -34.2, "centre": "Si2", "centre's_charge": 0.9, "centre's_neighbours": [{"atoms": "Si2–Ge3", "group": "GeH₃, which leaves", "length_ang": 2.395, "bond_order": 0.96, "charge": 0.18}, {"atoms": "Si2–O1", "group": "OH", "length_ang": 1.663, "bond_order": 0.75, "charge": -0.91, "hydrogen_bonds_accepted": 1, "angle_from_the_leaving_atom": 111}, {"atoms": "Si2–H11", "group": "H", "length_ang": 1.483, "bond_order": 0.93, "charge": -0.16, "angle_from_the_leaving_atom": 111}, {"atoms": "Si2–H12", "group": "H", "length_ang": 1.488, "bond_order": 0.9, "charge": -0.17, "angle_from_the_leaving_atom": 109}], "imaginary_modes_counted_as_real_per_cm": ["15i"]}, {"point": "saddle 1", "what": "Between the two ends of its descents, Si2–F5 forms, H16 moves from F5 to O8 and H23 moves from O8 to F4.", "unstable_mode_per_cm": "189i", "that_mode_mostly_changes": ["F5–H16", "F4–H23", "Si2–F5", "O8–H16", "O8–H23"], "free_energy_at_25_C_kJ_per_mol": {"ωB97M-V": 57.3, "PBE0-D3(BJ)": 52.9, "r²SCAN-D4": 51.5, "LC-ωPBE-D3(BJ)": 52.6, "ωB97M-V in C-PCM": 65.3}, "energy_without_thermal_terms_by_ωB97M-V_kJ_per_mol": 6.0, "centre": "Si2", "centre's_charge": 0.9, "centre's_neighbours": [{"atoms": "Si2–Ge3", "group": "GeH₃, which leaves", "length_ang": 2.39, "bond_order": 0.95, "charge": 0.17}, {"atoms": "Si2–O1", "group": "OH", "length_ang": 1.719, "bond_order": 0.63, "charge": -0.9, "hydrogen_bonds_accepted": 1, "angle_from_the_leaving_atom": 105}, {"atoms": "Si2–F5", "group": "F", "length_ang": 2.386, "bond_order": 0.14, "charge": -0.66, "hydrogen_bonds_accepted": 1, "angle_from_the_leaving_atom": 78}, {"atoms": "Si2–H11", "group": "H", "length_ang": 1.479, "bond_order": 0.92, "charge": -0.16, "angle_from_the_leaving_atom": 115}, {"atoms": "Si2–H12", "group": "H", "length_ang": 1.475, "bond_order": 0.92, "charge": -0.16, "angle_from_the_leaving_atom": 116}], "other_changing_bonds": [{"atoms": "F4–H23", "length_ang": 1.239, "bond_order": 0.32}, {"atoms": "F5–H16", "length_ang": 1.252, "bond_order": 0.31}, {"atoms": "O8–H16", "length_ang": 1.114, "bond_order": 0.52}, {"atoms": "O8–H23", "length_ang": 1.123, "bond_order": 0.51}]}, {"point": "intermediate 1", "what": "an adduct", "molecules": "GeSiH₆OF⁻ + HF + NH₄⁺ + 3 H₂O", "free_energy_at_25_C_kJ_per_mol": {"ωB97M-V": 38.3, "PBE0-D3(BJ)": 40.3, "r²SCAN-D4": 34.6, "LC-ωPBE-D3(BJ)": 40.0, "ωB97M-V in C-PCM": 37.8}, "energy_without_thermal_terms_by_ωB97M-V_kJ_per_mol": -21.1, "centre": "Si2", "centre's_charge": 0.91, "centre's_neighbours": [{"atoms": "Si2–Ge3", "group": "GeH₃, which leaves", "length_ang": 2.39, "bond_order": 0.95, "charge": 0.18}, {"atoms": "Si2–O1", "group": "OH", "length_ang": 1.76, "bond_order": 0.58, "charge": -0.91, "hydrogen_bonds_accepted": 1, "angle_from_the_leaving_atom": 102}, {"atoms": "Si2–F5", "group": "F", "length_ang": 2.048, "bond_order": 0.26, "charge": -0.65, "hydrogen_bonds_accepted": 2, "angle_from_the_leaving_atom": 84}, {"atoms": "Si2–H11", "group": "H", "length_ang": 1.477, "bond_order": 0.91, "charge": -0.18, "angle_from_the_leaving_atom": 118}, {"atoms": "Si2–H12", "group": "H", "length_ang": 1.484, "bond_order": 0.9, "charge": -0.19, "angle_from_the_leaving_atom": 117}]}, {"point": "saddle 2", "what": "Between the two ends of its descents, Si2–Ge3 breaks.", "unstable_mode_per_cm": "56i", "that_mode_mostly_changes": ["Si2–Ge3"], "free_energy_at_25_C_kJ_per_mol": {"ωB97M-V": 47.6, "PBE0-D3(BJ)": 52.9, "r²SCAN-D4": 49.5, "LC-ωPBE-D3(BJ)": 70.0, "ωB97M-V in C-PCM": 48.6}, "energy_without_thermal_terms_by_ωB97M-V_kJ_per_mol": -3.5, "centre": "Si2", "centre's_charge": 1.4, "centre's_neighbours": [{"atoms": "Si2–Ge3", "group": "GeH₃, which leaves", "length_ang": 3.41, "bond_order": 0.15, "charge": -0.39}, {"atoms": "Si2–O1", "group": "OH", "length_ang": 1.657, "bond_order": 0.72, "charge": -0.88, "hydrogen_bonds_accepted": 1, "angle_from_the_leaving_atom": 76}, {"atoms": "Si2–F5", "group": "F", "length_ang": 1.639, "bond_order": 0.59, "charge": -0.59, "hydrogen_bonds_accepted": 1, "angle_from_the_leaving_atom": 176}, {"atoms": "Si2–H11", "group": "H", "length_ang": 1.472, "bond_order": 0.88, "charge": -0.18, "angle_from_the_leaving_atom": 78}, {"atoms": "Si2–H12", "group": "H", "length_ang": 1.469, "bond_order": 0.87, "charge": -0.2, "angle_from_the_leaving_atom": 76}], "other_imaginary_modes_counted_as_real_per_cm": ["12i"]}, {"point": "intermediate 2", "what": "an intermediate with the bond broken and a new group on the centre", "molecules": "SiH₃OF + GeH₃⁻ + HF + NH₄⁺ + 3 H₂O", "free_energy_at_25_C_kJ_per_mol": {"ωB97M-V": 36.7, "PBE0-D3(BJ)": 39.3, "r²SCAN-D4": 33.6, "LC-ωPBE-D3(BJ)": 60.1, "ωB97M-V in C-PCM": 37.7}, "energy_without_thermal_terms_by_ωB97M-V_kJ_per_mol": -16.7, "centre": "Si2", "centre's_charge": 1.44, "centre's_neighbours": [{"atoms": "Si2–Ge3", "group": "GeH₃, which leaves", "length_ang": 4.323, "bond_order": 0, "charge": -0.34}, {"atoms": "Si2–O1", "group": "OH", "length_ang": 1.628, "bond_order": 0.81, "charge": -0.89, "hydrogen_bonds_accepted": 1, "angle_from_the_leaving_atom": 40}, {"atoms": "Si2–F4", "group": "F", "length_ang": 1.637, "bond_order": 0.59, "charge": -0.58, "hydrogen_bonds_accepted": 1, "angle_from_the_leaving_atom": 98}, {"atoms": "Si2–H11", "group": "H", "length_ang": 1.474, "bond_order": 0.88, "charge": -0.19, "angle_from_the_leaving_atom": 80}, {"atoms": "Si2–H12", "group": "H", "length_ang": 1.472, "bond_order": 0.9, "charge": -0.18, "angle_from_the_leaving_atom": 147}]}, {"point": "saddle 3", "what": "Between the two ends of its descents, H10 moves from O1 to Ge3, H16 moves from O7 to O1 and H22 moves from F5 to O7.", "unstable_mode_per_cm": "1266i", "that_mode_mostly_changes": ["O1–H10", "Ge3–H10"], "free_energy_at_25_C_kJ_per_mol": {"ωB97M-V": 42.7, "PBE0-D3(BJ)": 39.9, "r²SCAN-D4": 27.4, "LC-ωPBE-D3(BJ)": 57.3, "ωB97M-V in C-PCM": 44.3}, "energy_without_thermal_terms_by_ωB97M-V_kJ_per_mol": 1.7, "centre": "Si2", "centre's_charge": 1.41, "centre's_neighbours": [{"atoms": "Si2–Ge3", "group": "GeH₃, which leaves", "length_ang": 4.184, "bond_order": 0, "charge": -0.12}, {"atoms": "Si2–O1", "group": "OH", "length_ang": 1.606, "bond_order": 0.9, "charge": -0.97, "hydrogen_bonds_accepted": 1, "angle_from_the_leaving_atom": 38}, {"atoms": "Si2–F4", "group": "F", "length_ang": 1.648, "bond_order": 0.57, "charge": -0.59, "hydrogen_bonds_accepted": 1, "angle_from_the_leaving_atom": 108}, {"atoms": "Si2–H11", "group": "H", "length_ang": 1.48, "bond_order": 0.87, "charge": -0.21, "angle_from_the_leaving_atom": 77}, {"atoms": "Si2–H12", "group": "H", "length_ang": 1.479, "bond_order": 0.88, "charge": -0.2, "angle_from_the_leaving_atom": 144}], "other_changing_bonds": [{"atoms": "O1–H10", "length_ang": 1.241, "bond_order": 0.38}, {"atoms": "Ge3–H10", "length_ang": 1.852, "bond_order": 0.54}, {"atoms": "F5–H22", "length_ang": 1.072, "bond_order": 0.48}, {"atoms": "O7–H22", "length_ang": 1.298, "bond_order": 0.35}]}, {"point": "the products' complex", "molecules": "SiH₃OF₂⁻ + GeH₄ + NH₄⁺ + 3 H₂O", "free_energy_at_25_C_kJ_per_mol": {"ωB97M-V": -95.3, "PBE0-D3(BJ)": -72.5, "r²SCAN-D4": -85.2, "LC-ωPBE-D3(BJ)": -82.8, "ωB97M-V in C-PCM": -88.4}, "energy_without_thermal_terms_by_ωB97M-V_kJ_per_mol": -153.6, "centre": "Si2", "centre's_charge": 1.43, "centre's_neighbours": [{"atoms": "Si2–Ge3", "group": "GeH₄, which leaves", "length_ang": 5.19, "bond_order": 0, "charge": 0.39}, {"atoms": "Si2–O1", "group": "OH", "length_ang": 1.692, "bond_order": 0.68, "charge": -0.89, "hydrogen_bonds_accepted": 1}, {"atoms": "Si2–F4", "group": "F", "length_ang": 1.757, "bond_order": 0.44, "charge": -0.64, "hydrogen_bonds_accepted": 1}, {"atoms": "Si2–F5", "group": "F", "length_ang": 1.78, "bond_order": 0.43, "charge": -0.65, "hydrogen_bonds_accepted": 1}, {"atoms": "Si2–H11", "group": "H", "length_ang": 1.481, "bond_order": 0.86, "charge": -0.23}, {"atoms": "Si2–H12", "group": "H", "length_ang": 1.483, "bond_order": 0.85, "charge": -0.25}], "imaginary_modes_counted_as_real_per_cm": ["36i"]}], "barrier": {"at_25_C_kJ_per_mol": {"ωB97M-V": 57.3, "PBE0-D3(BJ)": 52.9, "r²SCAN-D4": 51.5, "LC-ωPBE-D3(BJ)": 70.0, "ωB97M-V in C-PCM": 65.3}, "range_over_the_methods_kJ_per_mol": 18.5, "that_range_as_percent_of_ωB97M-V's_barrier": 32, "by_ωB97M-V_it_runs": "from the separate reactants to saddle 1", "its_parts_by_ωB97M-V_kJ_per_mol": {"energy_in_a_vacuum": 53.9, "the_continuum": -47.9, "zero_point_energy": 0.8, "thermal_enthalpy": -1.0, "minus_T_times_entropy": 51.5}, "the_same_rise_by_the_structures'_B3LYP-D4_kJ_per_mol": 55.9}, "rates": [{"celsius": 25, "barrier_by_ωB97M-V_kJ_per_mol": 57.3, "log10_of_the_rate_per_second_with_1_mol_per_L_of_etchant_with_its_parts_together": {"ωB97M-V": 2.8, "PBE0-D3(BJ)": 3.5, "r²SCAN-D4": 3.8, "LC-ωPBE-D3(BJ)": 0.5, "ωB97M-V in C-PCM": 1.4}}, {"celsius": 80, "barrier_by_ωB97M-V_kJ_per_mol": 67.4, "log10_of_the_rate_per_second_with_1_mol_per_L_of_etchant_with_its_parts_together": {"ωB97M-V": 2.9, "PBE0-D3(BJ)": 3.6, "r²SCAN-D4": 3.8, "LC-ωPBE-D3(BJ)": 1.2, "ωB97M-V in C-PCM": 1.7}}], "net_reaction": {"about": "That bond's reaction with the neutral reagent, between separate molecules in the continuum with no explicit water, each at 1 mol/L but for water, which is pure. Against eight measured equilibria, ωB97M-V's net reactions are 28 kJ/mol (109%) too favourable for the four in which HF replaces a borate's OH, and 6 (47%) off on average for the rest. Against the NBS tables (Wagman et al., J. Phys. Chem. Ref. Data 11, Suppl. 2, 1982), ωB97M-V in SMD hydrates a lone HF 14 kJ/mol (43%) too weakly, and a water 4 kJ/mol (16%) too strongly, which by itself makes the side with HF too high.", "smiles": "F + O[SiH2][GeH3] >> O[SiH2]F + [GeH4]", "free_energy_at_25_C_kJ_per_mol": {"ωB97M-V": -136.2, "PBE0-D3(BJ)": -117.9, "r²SCAN-D4": -133.3, "LC-ωPBE-D3(BJ)": -126.2, "CCSD(T)": -132.5, "ωB97M-V in C-PCM": -137.8}, "energy_without_thermal_terms_by_ωB97M-V_kJ_per_mol": -130.7}, "starts_in_the_search": 9040, "series": ["Si–GeH₃, with H or OH on the centre, in which what changes is the number of OH groups on the centre", "MH₂(OH)–M′H₃, in which what changes is the elements M and M′", "SiH₂(OH)–GeH₃ with each etchant"], "structures_ang": {"the separate cluster": ["O 0.333 -1.542 1.382", "Si -0.451 -0.952 0.032", "Ge 0.114 1.328 -0.421", "H 1.301 -1.498 1.406", "H -1.893 -1.094 0.346", "H -0.136 -1.789 -1.157", "H 1.632 1.480 -0.653", "H -0.284 2.247 0.753", "H -0.616 1.819 -1.689"], "the reactants' complex": ["O -1.592 -1.087 -0.918", "Si -2.958 -0.341 -0.333", "Ge -2.455 0.950 1.621", "F 2.692 -1.374 -1.981", "F 2.526 -1.733 0.290", "N 0.502 0.379 -2.171", "O -0.014 -2.106 0.955", "O 2.536 0.617 1.541", "O 1.015 2.199 -0.087", "H -0.988 -1.509 -0.236", "H -3.463 0.521 -1.430", "H -4.005 -1.346 -0.005", "H -3.743 1.361 2.366", "H -1.575 0.139 2.596", "H -1.691 2.245 1.264", "H 2.631 -1.551 -0.936", "H 1.321 -0.253 -2.240", "H 0.698 1.118 -1.453", "H 0.312 0.809 -3.081", "H -0.325 -0.168 -1.852", "H -0.162 -1.545 1.733", "H 0.940 -1.978 0.723", "H 3.451 0.925 1.630", "H 2.600 -0.261 1.089", "H 1.570 1.656 0.530", "H 0.177 2.333 0.384"], "saddle 1": ["O 0.439 0.197 -2.789", "Si 1.359 -0.342 -1.440", "Ge 1.859 1.638 -0.199", "F -0.404 -2.638 2.561", "F 2.537 -1.231 0.435", "N -1.947 0.853 0.673", "O -2.096 -1.934 0.710", "O 1.383 -1.095 2.496", "O -1.791 1.598 -2.035", "H 0.912 0.729 -3.447", "H 2.525 -1.009 -2.058", "H 0.355 -1.239 -0.837", "H 1.172 1.632 1.188", "H 1.366 2.914 -0.928", "H 3.374 1.810 0.048", "H 1.922 -1.160 1.523", "H -1.094 1.166 1.149", "H -1.918 1.161 -0.330", "H -2.007 -0.198 0.713", "H -2.761 1.266 1.139", "H -1.453 -2.243 1.406", "H -1.709 -2.225 -0.131", "H 0.528 -1.822 2.527", "H 1.015 -0.198 2.550", "H -1.016 1.087 -2.380", "H -2.551 1.281 -2.545"], "intermediate 1": ["O 2.548 0.056 -0.785", "Si 1.267 -0.415 0.327", "Ge 2.403 -0.454 2.428", "F -2.121 2.133 -1.059", "F -0.386 -0.859 1.452", "N -1.891 1.359 1.620", "O -2.064 -1.679 -0.457", "O 1.060 0.356 -3.069", "O -1.542 0.206 -2.312", "H 3.283 -0.571 -0.866", "H 0.465 0.780 -0.006", "H 0.948 -1.728 -0.286", "H 2.189 -1.791 3.179", "H 3.936 -0.250 2.312", "H 1.881 0.657 3.371", "H -1.841 1.274 -1.640", "H -2.813 1.171 2.027", "H -1.311 0.480 1.625", "H -2.004 1.691 0.639", "H -1.676 -0.556 -1.683", "H -1.860 -2.593 -0.706", "H -1.452 -1.470 0.290", "H -1.425 2.085 2.175", "H 1.688 0.241 -2.309", "H 1.297 -0.341 -3.700", "H -0.579 0.218 -2.569"], "saddle 2": ["O 1.145 0.114 -1.423", "Si 1.410 -1.410 -0.828", "Ge 3.215 0.589 1.264", "F -1.804 2.670 -0.417", "F 0.478 -2.293 -1.846", "N -0.402 1.220 1.576", "O -2.319 -1.477 -1.437", "O -1.932 -1.120 1.305", "O -1.355 1.004 -2.072", "H 1.629 0.768 -0.874", "H 2.783 -1.899 -1.030", "H 0.845 -1.673 0.503", "H 4.579 1.308 0.856", "H 3.033 1.370 2.645", "H 3.901 -0.698 1.911", "H -1.634 1.944 -1.150", "H -0.821 1.896 0.910", "H -0.457 1.594 2.528", "H -0.942 0.321 1.513", "H -1.856 0.172 -1.884", "H -3.144 -1.862 -1.773", "H -1.606 -2.047 -1.775", "H 0.594 1.059 1.336", "H -2.801 -1.018 1.723", "H -2.124 -1.272 0.352", "H -0.415 0.740 -1.915"], "intermediate 2": ["O -0.801 0.381 1.927", "Si 0.114 -0.013 3.215", "Ge -0.020 2.835 -0.035", "F 1.428 -0.852 2.716", "F -0.778 -3.249 -0.072", "N 1.438 -0.158 -1.804", "O -1.989 -1.194 0.028", "O 1.729 -2.155 0.136", "O -1.372 0.267 -2.194", "H -0.548 1.205 1.367", "H 0.654 1.174 3.904", "H -0.644 -0.934 4.076", "H 0.038 4.419 0.113", "H 1.351 2.705 -0.851", "H -0.947 2.852 -1.347", "H -1.596 -0.649 0.754", "H 1.570 -0.892 -1.061", "H 1.737 0.759 -1.447", "H 0.432 -0.092 -2.060", "H 1.994 -0.396 -2.631", "H -1.823 -0.676 -0.800", "H -1.318 -2.351 -0.034", "H 0.870 -2.628 0.090", "H 1.737 -1.748 1.019", "H -1.389 1.223 -1.988", "H -1.867 0.166 -3.022"], "saddle 3": ["O -0.646 0.373 1.645", "Si 0.254 0.052 2.936", "Ge -0.306 2.951 -0.030", "F 1.570 -0.844 2.514", "F -0.963 -3.307 -0.084", "N 1.509 -0.197 -1.437", "O -1.942 -1.149 -0.065", "O 1.622 -2.490 0.159", "O -1.188 0.236 -2.308", "H -0.484 1.427 1.008", "H 0.829 1.272 3.546", "H -0.452 -0.793 3.922", "H -1.133 2.949 -1.381", "H -0.726 4.363 0.527", "H 1.120 3.295 -0.609", "H -1.465 -0.599 0.629", "H 1.550 -1.074 -0.855", "H 1.745 0.611 -0.850", "H 0.549 -0.066 -1.821", "H 2.183 -0.259 -2.206", "H -1.749 -0.692 -0.920", "H -1.413 -2.334 -0.083", "H 0.716 -2.867 0.103", "H 1.668 -2.086 1.043", "H -1.344 1.190 -2.177", "H -1.506 0.036 -3.203"], "the products' complex": ["O -1.484 -0.701 0.777", "Si -2.362 -0.314 -0.616", "Ge 2.128 -2.412 0.923", "F -3.175 0.965 0.275", "F -1.534 -1.596 -1.531", "N 0.336 1.425 1.308", "O -1.857 3.235 0.987", "O 0.956 -0.984 -2.397", "O 1.845 1.252 -1.066", "H -0.912 -1.477 0.666", "H -3.659 -0.987 -0.858", "H -1.790 0.695 -1.541", "H 2.767 -3.407 1.909", "H 0.676 -2.842 0.643", "H 2.920 -2.417 -0.397", "H -2.406 2.477 0.687", "H -0.259 0.571 1.295", "H -0.304 2.243 1.250", "H 0.965 1.398 0.471", "H 0.891 1.462 2.168", "H 2.143 -1.002 1.532", "H -1.812 3.829 0.222", "H 0.059 -1.248 -2.091", "H 1.532 -1.722 -2.145", "H 1.537 0.436 -1.536", "H 2.797 1.122 -0.937"]}, "run_times": ["search by a learned potential (OrbMol-v2) plus a model of solvation (26 atoms): 588 s on 32 vCPUs (AMD EPYC).", "convergence of saddles, with the descents to their ends, by B3LYP-D4 in C-PCM water, in PySCF, 3 runs (26 atoms): 565 to 1,254 s each on 8 vCPUs (AMD EPYC, Intel Xeon).", "relaxation of the lowest candidates by B3LYP-D4 in C-PCM water, in PySCF, 4 runs (26 atoms): 322 to 413 s each on 8 vCPUs (AMD EPYC, Intel Xeon).", "vibrations by B3LYP-D4 in C-PCM water, in PySCF, 8 runs (17 to 26 atoms): 161 to 920 s each on 16 vCPUs (AMD EPYC, Intel Xeon).", "search by a learned potential (OrbMol-v2) plus a model of solvation, 4 runs (2 to 9 atoms): 11 to 99 s each on 4 vCPUs (AMD EPYC).", "relaxation of the lowest candidates by B3LYP-D4 in C-PCM water, in PySCF, 5 runs (2 to 17 atoms): 12 to 150 s each on 4 vCPUs (AMD EPYC, Intel Xeon).", "vibrations by B3LYP-D4 in C-PCM water, in PySCF, 4 runs (2 to 9 atoms): 7 to 129 s each on 4 vCPUs (AMD EPYC).", "search by a learned potential (OrbMol-v2) plus a model of solvation (17 atoms): 483 s on 16 vCPUs (AMD EPYC).", "def2-TZVPD single points in PySCF, in four functionals in SMD water, and in ωB97M-V also in C-PCM and a vacuum, 12 runs (2 to 26 atoms): 11 to 1,131 s each on 4 vCPUs (AMD EPYC, Intel Xeon)."]}